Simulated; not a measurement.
{"formula": "CsLiSO4", "space_group": "Pnma", "property": "point defect", "of": {"defect": "Li vacancy"}, "method": {"name": "r²SCAN supercell at one k-point, searched from several starting structures in PBEsol, corrected for its size, and set against HSE06's band edges", "program": "VASP 6.6.1, with our DFT code for the band edges and the permittivity, and pydefect 0.10.1 for the correction"}, "notes": ["The remaining notes are on the crystal's structure and ground state.", "The gap in r²SCAN is typically 20 to 30% too narrow, by our tests."], "caution": "Some of these results are doubtful; see the notes after them.", "structure": {"cell": {"a": 8.659, "b": 5.456, "c": 9.567}, "sites": [["Cs", "4c", 0.0034, 0.25, 0.2184], ["Li", "4c", 0.3204, 0.25, 0.9171], ["S", "4c", 0.2091, 0.25, 0.5798], ["O", "4c", 0.0391, 0.25, 0.5783], ["O", "4c", 0.2653, 0.25, 0.7255], ["O", "8d", 0.2316, 0.5291, 0.0071]], "relaxed_in": "r²SCAN", "starting_structure": "a measured one from the Crystallography Open Database"}, "values": {"stable_charges": null, "transition_levels": null, "formation_energy_with_fermi_level_at_valence_band_top_eV": null, "formation_energy_with_fermi_level_in_mid_gap_eV": null}, "ground_state": {"method": "r²SCAN", "program": "our DFT code", "energy_above_hull_meV_per_atom": 0, "magnetic_order": "none"}, "notes_on_the_results": {"notes": ["The perfect crystal gains by a distortion that a defect or a carrier set off in another calculation, so it is probably unstable at 0 K, and these numbers are for the undistorted form.", "Charges from +1 to −1 were calculated, in a supercell of 56 atoms whose images lie 10.2 Å apart. There, at one mean-value k-point, away from Γ, VASP relaxed eight defect structures with PBEsol, and then, with r²SCAN, the best at each charge that the defect held. A relaxation stops, often at its first step in the second functional, once it is predicted to gain under 4 meV more in the first or 8 meV in the second, and that gain is counted. One that runs out of steps may have up to 50 meV left. The size correction (after Kumagai and Oba) uses a static permittivity taken as 6.2 to 8.7 by axis. In our DFT code's perturbation theory with r²SCAN a polar vibration is imaginary, at 39i cm⁻¹, so the crystal has no static permittivity of its own, and that vibration is taken as real and very soft.", "The band edges are HSE06's, by our DFT code, 7.1 eV apart. Aligned by the mean electrostatic potential, HSE06's valence-band top lies 0.84 eV below r²SCAN's, and its conduction-band bottom 0.18 eV above r²SCAN's, whose gap is 6.11 eV with the supercell's settings. Unless it is said below, a deep level stays put while those edges move, so its depth changes by that edge's shift.", "The defect's levels aren't settled, since at a charge of +1 the whole cell rearranged. Started from the same rearrangement, the perfect supercell gains nothing that matters in PBEsol, so the rearrangement is the defect's own, and reaches too far for this cell.", "The study goes on without counting those runs of the defect, so none of the numbers below is settled. As the Fermi level rises through the gap, the defect's charge goes from 0 to −1. (0/−1) lies 2.00 eV above the valence-band top and 5.13 eV below the conduction-band bottom: its hole traps itself on a pair of O that were 2.41 Å apart. That comes from the closed shell's own orbital, counted from the band edge, which avoids the self-interaction that spreads such a carrier. This level moves with that edge, so HSE06's shift is no part of its depth. A missing state could only deepen the acceptor level.", "At a charge of −1, its 4 nearest O (at first 1.90 Å away) move by up to 0.5 Å outwards. At a charge of 0 the defect has the trapped hole. It is shared by two O, which close from 2.41 to 2.21 Å and hold 60% and 33% of its orbital.", "Formation energy, not settled: −0.46 eV with the Fermi level in mid-gap (1.10 eV at the valence-band top and −4.03 eV at the conduction-band bottom), under the conditions of growth that favour the defect most, with a chemical potential, counted from the element at 0 K, of −3.92 eV for Li, in equilibrium with O₂ gas at 1000 K and 1 bar and solid Cs₂S₂O₇ (structure by analogy). Under the conditions that favour it least, it costs 2.19 eV more. Where the energy is below zero, the defect would form until it had moved the Fermi level.", "At a charge of 0 the defect can capture an electron from the conduction-band bottom, which frees 5.13 eV. Its luminescence isn't settled, since its levels aren't, so these numbers are only for information. The atoms then move, by 7.4 amu^½ Å in mass-weighted distance, and give 1.53 eV to phonons, so the emission peaks at 3.60 eV. Of that relaxation, 0.50 eV is the correction for the cell's size, mostly for the ions' polarisation beyond it. The motion and its forces are only those within the cell. By the forces that set off that motion, the phonons' mean energy is 84 meV, and so the Huang–Rhys factor is 18. That makes the band 0.84 eV wide at half its height in the cold, and 0.88 eV at 300 K. The two states' parabolas cross 2.1 eV up, which is the classical barrier to capture without light. Any error in HSE06's gap passes into these energies.", "At a charge of +1 at least one starting structure didn't settle, or rearranged the whole cell, and is left out.", "These further numbers aren't settled. A state at a charge of +1 isn't counted, since the whole cell rearranged. If it is counted, then by r²SCAN's own states, at +1, 0 and −1, without the trapped one, (+1/0) lies 0.18 eV above the valence-band top.", "Another form of this crystal is 1 meV per atom lower, so this one may be unstable to a distortion that this supercell can't hold."], "on_the_method": {"known_error": "This sort of defect wasn't checked systematically, but donors' levels deeper than 0.1 eV were 0.4 eV from measured ones on average, and anion vacancies' 0.6 eV; formation energies were 0.5 eV off for Schottky and Frenkel pairs, nearly all in halides, and a like calculation of neutral oxygen vacancies was 0.8 eV off."}}, "run_times": {"this_property": ["Our DFT code, r²SCAN single point (28 atoms, 24 k-points): 15 s on 4 vCPUs (AMD EPYC).", "Our DFT code, HSE06 single point (28 atoms, 18 k-points): 75 s on 16 vCPUs (AMD EPYC).", "Our DFT code, r²SCAN single point with band energies (28 atoms, 54 k-points, bands at 4 k-points): 20 s on 4 vCPUs (AMD EPYC).", "Our DFT code, r²SCAN DFPT Γ-point phonons, permittivity and Born charges with their ground state (28 atoms, 24 k-points, further k-points of its own for the field's response): 76 s on 16 vCPUs (AMD EPYC).", "pydefect, finite-size charge corrections, 16 runs: 2 to 3 s each on 4 vCPUs, summing to 36 s.", "Its runs, timed or not, include those on the perfect crystal, and any on an element, but not those behind its hull of competing phases."]}}